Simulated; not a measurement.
{"formula": "SrGa2O4", "space_group": "P2_1/c", "property": "electric field gradients and quadrupole couplings", "method": {"name": "r²SCAN", "program": "dft", "known_error": "In our tests on 74 crystals, 83 quadrupole couplings of various elements lay typically 10% from the measured ones, and within 25% four times in five, though small ones can be far off."}, "notes": ["The gradients are for atoms at rest. Vzz is the tensor's principal value of largest size. A coupling is the size of eQVzz/h, for the isotope's tabulated quadrupole moment Q (Stone, IAEA, INDC(NDS)-0833, 2021). A site's number counts its element's sites in the structure's order.", "The remaining notes are on the crystal's structure and ground state.", "The gap in r²SCAN is typically 20 to 30% too narrow, by our tests."], "caution": "Some of these results are doubtful; see the notes after them.", "values": {"sites": {"Sr1": {"Vzz_1e21_V_per_m2": -4.4, "asymmetry": 0.05, "isotope": "87Sr", "quadrupole_coupling_size_MHz": 32.5, "highest_NQR_line_MHz": 5.41}, "Sr2": {"Vzz_1e21_V_per_m2": 6.27, "asymmetry": 0.81, "isotope": "87Sr", "quadrupole_coupling_size_MHz": 46.2, "highest_NQR_line_MHz": 7.28}, "Ga1": {"Vzz_1e21_V_per_m2": -3.7, "asymmetry": 0.85, "Vzz_axis": "at 54° to its shortest bond (to O)", "isotope": "69Ga", "quadrupole_coupling_size_MHz": 15.3, "highest_NQR_line_MHz": 8.52}, "Ga2": {"Vzz_1e21_V_per_m2": -4.95, "asymmetry": 0.95, "Vzz_axis": "at 31° to its shortest bond (to O)", "isotope": "69Ga", "quadrupole_coupling_size_MHz": 20.5, "highest_NQR_line_MHz": 11.7}, "Ga3": {"Vzz_1e21_V_per_m2": 3.16, "asymmetry": 0.66, "Vzz_axis": "at 89° to its shortest bond (to O)", "isotope": "69Ga", "quadrupole_coupling_size_MHz": 13.0, "highest_NQR_line_MHz": 6.98}, "Ga4": {"Vzz_1e21_V_per_m2": 3.49, "asymmetry": 0.25, "Vzz_axis": "at 63° to its shortest bond (to O)", "isotope": "69Ga", "quadrupole_coupling_size_MHz": 14.4, "highest_NQR_line_MHz": 7.29}, "O1": {"Vzz_1e21_V_per_m2": 6.55, "asymmetry": 0.84, "isotope": "17O", "quadrupole_coupling_size_MHz": 4.05, "highest_NQR_line_MHz": 1.1}, "O2": {"Vzz_1e21_V_per_m2": 5.71, "asymmetry": 0.99, "isotope": "17O", "quadrupole_coupling_size_MHz": 3.54, "highest_NQR_line_MHz": 0.937}, "O3": {"Vzz_1e21_V_per_m2": 6.69, "asymmetry": 0.76, "isotope": "17O", "quadrupole_coupling_size_MHz": 4.14, "highest_NQR_line_MHz": 1.14}, "O4": {"Vzz_1e21_V_per_m2": 7.1, "asymmetry": 0.65, "isotope": "17O", "quadrupole_coupling_size_MHz": 4.39, "highest_NQR_line_MHz": 1.23}, "O5": {"Vzz_1e21_V_per_m2": 6.04, "asymmetry": 0.73, "isotope": "17O", "quadrupole_coupling_size_MHz": 3.74, "highest_NQR_line_MHz": 1.03}, "O6": {"Vzz_1e21_V_per_m2": 7.72, "asymmetry": 0.48, "isotope": "17O", "quadrupole_coupling_size_MHz": 4.78, "highest_NQR_line_MHz": 1.38}, "O7": {"Vzz_1e21_V_per_m2": -7.17, "asymmetry": 0.9, "isotope": "17O", "quadrupole_coupling_size_MHz": 4.44, "highest_NQR_line_MHz": 1.19}, "O8": {"Vzz_1e21_V_per_m2": 6.58, "asymmetry": 0.95, "isotope": "17O", "quadrupole_coupling_size_MHz": 4.07, "highest_NQR_line_MHz": 1.09}}}, "structure": {"cell": {"a": 8.121, "b": 10.751, "c": 12.003, "beta": 131.07}, "sites": [["Sr", "4e", 0.2033, 0.1532, 0.1992], ["Sr", "4e", 0.2208, 0.6089, 0.2254], ["Ga", "4e", 0.1684, 0.1145, 0.905], ["Ga", "4e", 0.2587, 0.6142, 0.9295], ["Ga", "4e", 0.3486, 0.137, 0.5677], ["Ga", "4e", 0.4028, 0.6347, 0.593], ["O", "4e", 0.0833, 0.5356, 0.7496], ["O", "4e", 0.1056, 0.2413, 0.4544], ["O", "4e", 0.1854, 0.7163, 0.4162], ["O", "4e", 0.2447, 0.5198, 0.0521], ["O", "4e", 0.3169, 0.0266, 0.0795], ["O", "4e", 0.3141, 0.1164, 0.8353], ["O", "4e", 0.4522, 0.1351, 0.4719], ["O", "4e", 0.4637, 0.7175, 0.7515]], "relaxed_in": "r²SCAN", "starting_structure": "a calculated one from the Materials Project"}, "ground_state": {"method": "r²SCAN", "program": "dft", "energy_above_hull_meV_per_atom": 0, "magnetic_order": "none"}, "notes_on_the_results": {"notes": ["By Löwdin's projections, Ga1's p orbital along the axis of Vzz holds 0.45 electrons, and the two across it 0.42 each on average; Ga2's p orbital along the axis of Vzz holds 0.44 electrons, and the two across it 0.41 each on average; Ga4's p orbital along the axis of Vzz holds 0.42 electrons, and the two across it 0.44 each on average. These counts move charge from anions to cations, so they compare only between sites with like neighbours, and to about 0.03 electron. So small an imbalance says little about the gradient.", "Where the asymmetry is near 1, Vzz's sign and axis say little."]}, "run_times": {"this_property": ["r²SCAN single point with electric field gradients (56 atoms, 54 k-points): 23 s on 16 vCPUs (AMD EPYC).", "r²SCAN single point (56 atoms, 54 k-points): 34 s on 16 vCPUs (AMD EPYC).", "Together these used 15 vCPU-minutes."]}}